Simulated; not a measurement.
{"formula": "AuSn3Se4", "space_group": "I4/mmm", "property": "relaxed structure and formation energy", "method": {"name": "r²SCAN+rVV10", "program": "our DFT code"}, "notes": ["A learned potential took the relaxation's first steps, and DFT finished it. No distortion of lower symmetry was looked for, except any that an order of spins or orbitals brings, so the crystal may be unstable against one.", "The values with spin–orbit coupling rest on a further run, with no atom moved. All the others leave it out. In our tests on six compounds, our DFT code and VASP differed by 0.01 eV per atom on average in the coupling's effect on the formation energy.", "The hull is built from a list of measured and predicted phases of these elements, in the same method. Most of those were relaxed by a learned potential and then loosely by DFT, which in a few left the potential's cell as it was.", "In our tests the cohesive energies of 22 transition metals missed by 0.4 eV per atom on average, and a compound carries its elements' errors in proportion.", "The states at the Fermi level are averaged over about 0.1 eV.", "A label such as Sn1 counts that element's sites, in the structure's order.", "The formation energy is relative to fcc Au, grey Sn and trigonal Se.", "Our list of phases has no other structure of this formula, so none was compared."], "structure": {"cell": {"a": 5.824, "c": 11.578}, "sites": [["Au", "2a", 0, 0, 0], ["Sn", "2b", 0, 0, 0.5], ["Sn", "4d", 0, 0.5, 0.25], ["Se", "4c", 0, 0.5, 0], ["Se", "4e", 0, 0, 0.2432]], "relaxed_in": "r²SCAN+rVV10", "before_relaxation": {"source": "a calculated one from the Alexandria database", "space_group": "I4/mmm", "cell": {"a": 5.892, "c": 11.752}, "sites": [["Au", "2a", 0, 0, 0], ["Sn", "2b", 0, 0, 0.5], ["Sn", "4d", 0, 0.5, 0.25], ["Se", "4c", 0, 0.5, 0], ["Se", "4e", 0, 0, 0.2409]]}}, "values": {"formation_energy_eV_per_atom": -0.288, "energy_above_hull_meV_per_atom": 117, "cohesive_energy_eV_per_atom": 3.42, "band_gap_eV": 0.0, "states_at_fermi_level_per_eV_per_atom": 0.31, "unenhanced_sommerfeld_coefficient_mJ_per_K2_per_mol_of_atoms": 0.74, "density_g_per_cm3": 7.35, "volume_Å3_per_atom": 24.54, "magnetic_order": "none", "formation_energy_with_spin_orbit_eV_per_atom": -0.273, "band_gap_with_spin_orbit_eV": 0.0, "states_at_fermi_level_with_spin_orbit_per_eV_per_atom": 0.31, "dimensions_of_bonding": 3, "is_polar": false, "nearest_neighbours_Å": {"Au–Se": 2.82, "Sn–Se": 2.89}, "neighbours": {"Au": "6 Se (2 at 2.82 and 4 at 2.91 Å) [AuSe₆ octahedron]", "Sn1": "6 Se (4 at 2.91 and 2 at 2.97 Å) [SnSe₆ octahedron]", "Sn2": "6 Se (2 at 2.89 and 4 at 2.91 Å) [SnSe₆ octahedron]", "Se1": "4 Sn (2 at 2.89 and 2 at 2.91 Å) and 2 Au at 2.91 Å", "Se2": "1 Au at 2.82 Å and 5 Sn (4 at 2.91 and 1 at 2.97 Å)"}, "lowest_mixture_of_other_formulas": [{"formula": "SnSe", "space_group": "Pnma", "share_of_atoms": 0.5, "formation_energy_eV_per_atom": -0.478, "structure_is_from": "the Materials Project"}, {"formula": "SnSe2", "space_group": "P-3m1", "share_of_atoms": 0.375, "formation_energy_eV_per_atom": -0.443, "structure_is_from": "the Materials Project"}, {"formula": "Au", "share_of_atoms": 0.125}], "energy_above_that_mixture_meV_per_atom": 117}, "notes_on_the_results": {"notes": ["Through its 6 Se, Au shares edges with 12 Sn, and corners with 4 Au (Au–Se–Au 180°) and 2 Sn. Through its 6 Se, Sn1 shares edges with 4 Au and 8 Sn, and corners with 2 Au and 4 Sn (Sn–Se–Sn 180°). Through its 6 Se, Sn2 shares edges with 4 Au and 8 Sn, and corners with 6 Sn (Sn–Se–Sn 177 to 180°).", "No lower state came from starting with parallel spins."], "on_the_method": {"known_error": "On compounds with a large volume per atom in our tests, it missed measured formation enthalpies by 0.06 eV per atom and volumes by 1.7% on average. Its competing phases and elements may have used any of our builds. Put on one zero, their energies agreed within 0.13 meV per atom in nine of ten, but about one magnetic run in fifty ended in another state."}}, "run_times": {"relaxation_and_ground_state": ["The learned potential PET-MAD, first guess at the structure, which DFT may not use (8 atoms): 9 s on 4 vCPUs (Intel Xeon).", "Our DFT code, r²SCAN+rVV10 single point, 5 runs (8 atoms): from 7 s (200 k-points, light settings) to 12 s (432 k-points) on 4 vCPUs (AMD EPYC), summing to 49 s.", "Our DFT code, r²SCAN+rVV10 relaxation (8 atoms, 200 k-points, 5 steps): 10 s on 16 vCPUs (AMD EPYC).", "Our DFT code, r²SCAN+rVV10 single point with band energies (8 atoms, 245 k-points, bands at 105 k-points): 8 s on 16 vCPUs (AMD EPYC).", "Our DFT code, r²SCAN+rVV10 single point with density of states (8 atoms, 5×5×5 k-mesh, 10×10×10 k-mesh for the density of states): 7 s on 16 vCPUs (AMD EPYC).", "Our DFT code, r²SCAN+rVV10+SOC single point with density of states (8 atoms, 5×5×5 k-mesh, 10×10×10 k-mesh for the density of states): 19 s on 16 vCPUs (AMD EPYC).", "Together these used 16 vCPU-minutes."]}}